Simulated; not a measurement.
{"material": "amorphous Sm₀.₉Nb₀.₁O₁.₆ on GaN", "family": "amorphous insulators on GaN and silicon carbide", "design": {"channel": "GaN", "host": "Sm", "guest": "Nb", "share": 0.1, "nitrogen": 0}, "what": "one cell of amorphous Sm₀.₉Nb₀.₁O₁.₆", "formula": "Nb4Sm34O61", "method": "Quenched from the melt with the learned potential PET-MAD, which also gave the vibrations, and relaxed with its cell in r²SCAN (our DFT code). The gap with vibrations is from one snapshot, so its difference from the gap at rest is noisy. A gap is at Γ. It passes over one filled level for every 20 anions, and up to as many empty ones that are spread over fewer than ten atoms. The optical permittivity is from r²SCAN in VASP.", "check_against_measurements": {"summary": "Barriers for holes were compared with 18 photoemission values from three groups, mostly of simple oxides on GaN. A change of insulator within one group's values was 0.63 eV off, against 1.03 eV for predicting no change, but among the metal oxides alone it was hardly better than predicting no change. Barriers for electrons failed the same check (1.6 eV off, no better than no change), and oxynitrides, the interface's own dipole and the other properties are unchecked.", "properties": {"barrier for holes": {"bar": "missed, with an error in a change of 0.63 eV, where 0.5 was allowed and predicting no change gives 1.03", "least_change_taken_as_resolved": "0.65 eV"}}, "failed": {"barrier for electrons": "an error in a change of 1.63 eV, against a bar of 0.50 and 1.60 for predicting no change"}}, "known_limit": "Against 12 measured cases on GaN and SiC, ten of this method's conduction edges were within about 0.8 eV, as often high as low. MgO's was about 3 eV too low, and that of an oxide of Al and Ti 1.5 eV too high. So a change in the barrier for electrons between insulators was no better than predicting none. Where our DFT code holds a lanthanide's 4f shell in the core, it uses pslibrary's PAW files with an added f projector. That projector was set by agreement with VASP, so a repeat in VASP isn't wholly independent.", "caveats": ["The learned potential treated Sm as Y. DFT has Sm with its 4f shell in the core, so the edges leave out any 4f levels.", "By our own rule, a cell is partly crystallised if its cations' strongest Bragg peak is over half a perfect crystal's. Glassy ones have 0.15 to 0.4 of it, and some lie between.", "The hybrid's gaps of these glasses can miss those of real films by about 2 eV either way. Silica's is 9.9 eV against a measured 8.9 (Afanas'ev and Stesmans, 2000), and MgO's barriers on GaN are 2.3 eV for holes and 0.1 for electrons, against a measured 1.2 and 2.8 (Supardan and colleagues, 2019)."], "quench_ps": 14.1, "partly_crystallised": false, "density_g_cm3": 6.692, "optical_permittivity_zz": 3.933, "gap_ev": {"r2scan": 3.968, "hse06": 4.883, "dielectric_dependent_pbe0": 5.666, "dielectric_dependent_pbe0_with_vibrations": 5.554}, "cations": {"Nb": {"anions_around": 5.0, "median_bond_angstrom": 1.954}, "Sm": {"anions_around": 6.206, "median_bond_angstrom": 2.363}}, "largest_force_left_ev_angstrom": 0.039, "structure_from_learned_potential": {"lattice_angstrom": [[11.423, 0.0, 0.0], [0.0, 11.423, 0.0], [0.0, 0.0, 11.423]], "sites_fractional": [["O", 0.0972, 0.9441, 0.6652], ["Sm", 0.9455, 0.8959, 0.7883], ["O", 0.6389, 0.152, 0.1583], ["O", 0.7903, 0.9973, 0.3655], ["Sm", 0.6129, 0.345, 0.5556], ["Sm", 0.4193, 0.1589, 0.3969], ["O", 0.9157, 0.4926, 0.182], ["Sm", 0.012, 0.3396, 0.8336], ["O", 0.3919, 0.0075, 0.5279], ["O", 0.9723, 0.5154, 0.4394], ["Sm", 0.4638, 0.8497, 0.3859], ["O", 0.2068, 0.4746, 0.1361], ["O", 0.8104, 0.687, 0.427], ["O", 0.4238, 0.3011, 0.2592], ["O", 0.8276, 0.5516, 0.6377], ["Sm", 0.0678, 0.8197, 0.1234], ["Sm", 0.7506, 0.4909, 0.8144], ["Sm", 0.7783, 0.5097, 0.3321], ["O", 0.3548, 0.477, 0.7432], ["Sm", 0.2678, 0.3868, 0.611], ["O", 0.847, 0.3276, 0.7326], ["O", 0.8744, 0.0731, 0.6793], ["Sm", 0.7447, 0.9754, 0.551], ["Nb", 0.0571, 0.1517, 0.3007], ["O", 0.4722, 0.5146, 0.1574], ["O", 0.6038, 0.1552, 0.4715], ["O", 0.8089, 0.7654, 0.8782], ["O", 0.3495, 0.9789, 0.7814], ["O", 0.2614, 0.7406, 0.7891], ["Sm", 0.2657, 0.8733, 0.6182], ["Sm", 0.3045, 0.6292, 0.1246], ["O", 0.8901, 0.7947, 0.152], ["Sm", 0.3626, 0.8533, 0.932], ["O", 0.7078, 0.3645, 0.2188], ["O", 0.3869, 0.6724, 0.3133], ["O", 0.0945, 0.6628, 0.0003], ["O", 0.996, 0.1565, 0.4489], ["O", 0.7775, 0.3313, 0.4497], ["O", 0.3876, 0.0219, 0.0271], ["Sm", 0.9494, 0.6817, 0.5614], ["Sm", 0.271, 0.0019, 0.1852], ["Sm", 0.6719, 0.6713, 0.5672], ["Nb", 0.6814, 0.8591, 0.8401], ["O", 0.7893, 0.9891, 0.8929], ["O", 0.9046, 0.4687, 0.9377], ["O", 0.5955, 0.2367, 0.7188], ["Sm", 0.7445, 0.1783, 0.3201], ["O", 0.0702, 0.9993, 0.2102], ["Sm", 0.0501, 0.1206, 0.6402], ["Sm", 0.8377, 0.3436, 0.0783], ["O", 0.1287, 0.4942, 0.7975], ["O", 0.2647, 0.8533, 0.4019], ["O", 0.1042, 0.3075, 0.2719], ["O", 0.0868, 0.3161, 0.6354], ["O", 0.5816, 0.83, 0.2149], ["O", 0.2286, 0.1336, 0.3234], ["O", 0.1432, 0.7108, 0.5454], ["Sm", 0.2836, 0.1395, 0.8944], ["Sm", 0.5743, 0.6658, 0.0882], ["O", 0.2562, 0.5122, 0.4346], ["O", 0.0477, 0.9175, 0.9566], ["O", 0.3508, 0.2314, 0.736], ["Nb", 0.239, 0.689, 0.4131], ["O", 0.6602, 0.3347, 0.9406], ["O", 0.391, 0.2882, 0.9887], ["Sm", 0.4813, 0.3543, 0.8237], ["O", 0.4101, 0.6683, 0.9617], ["Sm", 0.7563, 0.1664, 0.812], ["Sm", 0.4399, 0.4824, 0.3542], ["O", 0.8297, 0.8243, 0.6344], ["Sm", 0.2671, 0.3024, 0.1498], ["O", 0.5704, 0.8586, 0.9641], ["O", 0.0102, 0.7087, 0.7578], ["O", 0.6886, 0.5856, 0.9691], ["Sm", 0.0061, 0.0888, 0.021], ["O", 0.1442, 0.6793, 0.2742], ["Sm", 0.5561, 0.9928, 0.1183], ["O", 0.2674, 0.8255, 0.1016], ["Sm", 0.4764, 0.0849, 0.6755], ["O", 0.7242, 0.6367, 0.2003], ["O", 0.9207, 0.186, 0.1964], ["O", 0.6001, 0.7489, 0.7392], ["O", 0.1831, 0.1507, 0.0687], ["O", 0.4405, 0.0117, 0.273], ["Sm", 0.9187, 0.3829, 0.5601], ["Sm", 0.8562, 0.6332, 0.0494], ["Sm", 0.5544, 0.3272, 0.1106], ["Sm", 0.4362, 0.6407, 0.7377], ["O", 0.3904, 0.7212, 0.5618], ["Nb", 0.1301, 0.647, 0.8411], ["O", 0.6059, 0.5196, 0.4462], ["O", 0.6289, 0.8356, 0.4737], ["O", 0.4232, 0.3334, 0.5031], ["O", 0.0989, 0.1619, 0.8366], ["O", 0.8957, 0.2208, 0.9455], ["Sm", 0.7602, 0.8137, 0.2937], ["O", 0.6368, 0.9895, 0.7253], ["Sm", 0.0753, 0.493, 0.2798], ["O", 0.5859, 0.4941, 0.7084]]}, "structure_after_r2scan": {"lattice_angstrom": [[12.004, 0.123, 0.13], [0.123, 11.777, 0.023], [0.13, 0.023, 11.342]], "sites_fractional": [["O", 0.0896, 0.9432, 0.6693], ["Sm", 0.9322, 0.8929, 0.7965], ["O", 0.6374, 0.1551, 0.1632], ["O", 0.7889, 0.9955, 0.3645], ["Sm", 0.6126, 0.3465, 0.5539], ["Sm", 0.424, 0.1624, 0.397], ["O", 0.9138, 0.4929, 0.1789], ["Sm", 0.0171, 0.3441, 0.8301], ["O", 0.3929, 0.0035, 0.5233], ["O", 0.9737, 0.5158, 0.4376], ["Sm", 0.4654, 0.8477, 0.3871], ["O", 0.2143, 0.4714, 0.132], ["O", 0.812, 0.6863, 0.4284], ["O", 0.427, 0.3067, 0.262], ["O", 0.8286, 0.5433, 0.6356], ["Sm", 0.0698, 0.8222, 0.133], ["Sm", 0.7474, 0.477, 0.813], ["Sm", 0.7794, 0.5116, 0.3329], ["O", 0.3544, 0.4771, 0.745], ["Sm", 0.2653, 0.3913, 0.6106], ["O", 0.8573, 0.3178, 0.729], ["O", 0.8704, 0.061, 0.6895], ["Sm", 0.7428, 0.969, 0.5548], ["Nb", 0.0617, 0.1605, 0.3033], ["O", 0.4744, 0.5147, 0.1517], ["O", 0.6006, 0.1548, 0.4744], ["O", 0.7953, 0.7679, 0.8839], ["O", 0.3444, 0.9816, 0.7755], ["O", 0.2551, 0.7407, 0.7851], ["Sm", 0.2589, 0.8796, 0.6142], ["Sm", 0.3062, 0.6278, 0.1184], ["O", 0.9, 0.7792, 0.1627], ["Sm", 0.3649, 0.8534, 0.9271], ["O", 0.7067, 0.3672, 0.2192], ["O", 0.3881, 0.6757, 0.3049], ["O", 0.1049, 0.6633, 0.9976], ["O", 0.9952, 0.167, 0.4517], ["O", 0.7764, 0.3294, 0.4479], ["O", 0.3882, 0.0188, 0.0279], ["Sm", 0.9501, 0.6751, 0.5625], ["Sm", 0.2729, 0.9953, 0.1962], ["Sm", 0.6761, 0.6674, 0.5743], ["Nb", 0.6721, 0.8574, 0.8411], ["O", 0.7606, 0.9856, 0.9031], ["O", 0.9038, 0.4674, 0.933], ["O", 0.5967, 0.2354, 0.7212], ["Sm", 0.7469, 0.1768, 0.3201], ["O", 0.0735, 0.008, 0.2217], ["Sm", 0.0403, 0.1185, 0.6488], ["Sm", 0.839, 0.3436, 0.0784], ["O", 0.1307, 0.5027, 0.7856], ["O", 0.2644, 0.8554, 0.389], ["O", 0.0996, 0.313, 0.2722], ["O", 0.091, 0.3137, 0.6356], ["O", 0.5842, 0.8335, 0.213], ["O", 0.2275, 0.1453, 0.3256], ["O", 0.1409, 0.7175, 0.5363], ["Sm", 0.2867, 0.1387, 0.8949], ["Sm", 0.5735, 0.6668, 0.0867], ["O", 0.2634, 0.5221, 0.4381], ["O", 0.0315, 0.9183, 0.9652], ["O", 0.3558, 0.2342, 0.734], ["Nb", 0.2455, 0.6926, 0.4134], ["O", 0.6708, 0.3275, 0.9383], ["O", 0.3958, 0.2807, 0.9912], ["Sm", 0.4767, 0.3536, 0.8224], ["O", 0.4139, 0.6663, 0.9492], ["Sm", 0.754, 0.1672, 0.8212], ["Sm", 0.4435, 0.4888, 0.3555], ["O", 0.8227, 0.8166, 0.6393], ["Sm", 0.2719, 0.2984, 0.1578], ["O", 0.5624, 0.8532, 0.9631], ["O", 0.0074, 0.7108, 0.7644], ["O", 0.6902, 0.5773, 0.9697], ["Sm", 0.0164, 0.0951, 0.0254], ["O", 0.1561, 0.6784, 0.2723], ["Sm", 0.5579, 0.9965, 0.1126], ["O", 0.2657, 0.8256, 0.0945], ["Sm", 0.4789, 0.0842, 0.6709], ["O", 0.7236, 0.6395, 0.1975], ["O", 0.9292, 0.1914, 0.2014], ["O", 0.5938, 0.7497, 0.7432], ["O", 0.1891, 0.1482, 0.0753], ["O", 0.4424, 0.0136, 0.272], ["Sm", 0.9254, 0.3705, 0.5485], ["Sm", 0.8544, 0.6345, 0.0421], ["Sm", 0.5583, 0.3309, 0.111], ["Sm", 0.4334, 0.6399, 0.7367], ["O", 0.3771, 0.7232, 0.5508], ["Nb", 0.1303, 0.6508, 0.8352], ["O", 0.607, 0.5241, 0.4456], ["O", 0.63, 0.832, 0.4755], ["O", 0.4274, 0.3395, 0.5052], ["O", 0.103, 0.1638, 0.8428], ["O", 0.8983, 0.2171, 0.9436], ["Sm", 0.7583, 0.8133, 0.2934], ["O", 0.6286, 0.9818, 0.7259], ["Sm", 0.0735, 0.502, 0.2685], ["O", 0.5835, 0.4961, 0.7072]]}, "run_times": ["r²SCAN and HSE06 on the channel's crystal in our DFT code (4 atoms): 11 s on 16 vCPUs (Intel Xeon).", "melt, quench and vibrations of the glass with PET-MAD, 6 runs (99 atoms): 1,096 to 3,102 s each on 4 vCPUs (AMD EPYC, Intel Xeon).", "r²SCAN relaxation of the glass in our DFT code, 6 runs (99 atoms): 190 to 900 s each on 16 vCPUs (AMD EPYC, Intel Xeon).", "levels of the glass in our DFT code, once with HSE06 and twice with dielectric-dependent PBE0, 6 runs (99 atoms): 248 to 520 s each on 16 vCPUs (AMD EPYC, Intel Xeon).", "melt and quench of the insulator on the channel with PET-MAD, 10 runs (281 atoms): 1,235 to 3,147 s each on 16 vCPUs (AMD EPYC).", "r²SCAN relaxation of the stack in our DFT code, 10 runs (371 atoms): 451 to 1,126 s each on 16 vCPUs (AMD EPYC, Intel Xeon)."]}